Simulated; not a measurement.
{"formula": "Y2Mo4O15", "space_group": "P2_1/c", "property": "the band gap in LAK, TASK, mTASK or HLE17, semilocal stand-ins for a hybrid", "method": {"name": "a meta-GGA made for gaps, starting from the crystal as relaxed in r²SCAN", "program": "VASP 6.6.1", "settings": {"functional": "TASK"}, "run_in": "TASK", "in_general": "Each meta-GGA is self-consistent on the ground state's structure and magnetic order, without spin–orbit coupling. Against measured gaps, our mean signed errors for s–p semiconductors and for insulators over 4.5 eV were: TASK +0.1 and −0.5 eV, mTASK +0.4 and +0.5, LAK −0.2 and −2.4, HLE17 −0.3 and −1.7, and r²SCAN −0.6 and −2.5. All were low for oxides with empty d shells, and TASK averaged −0.7 in oxides and fluorides. VASP gives the levels, and our own scripts find the band edges. Any check in GPAW calls Libxc through a wrapper of our own for LAK and HLE17, and makes some of its PAW files afresh."}, "structure": {"cell": {"a": 6.818, "b": 9.605, "c": 10.587, "beta": 105.27}, "sites": [["Y", "4e", 0.2892, 0.0231, 0.7246], ["Mo", "4e", 0.1196, 0.0962, 0.1551], ["Mo", "4e", 0.4195, 0.7435, 0.9893], ["O", "2a", 0, 0, 0], ["O", "4e", 0.0523, 0.0292, 0.2914], ["O", "4e", 0.1108, 0.2227, 0.6461], ["O", "4e", 0.2557, 0.6352, 0.3843], ["O", "4e", 0.2814, 0.6529, 0.0821], ["O", "4e", 0.3767, 0.0567, 0.1812], ["O", "4e", 0.3802, 0.168, 0.9006], ["O", "4e", 0.4791, 0.1266, 0.6039]], "relaxed_in": "r²SCAN", "starting_structure": "a measured one from the Crystallography Open Database"}, "values": {"band_gap_in_TASK_in_eV": 4.16, "excess_of_the_least_direct_gap_over_the_band_gap_in_TASK_in_eV": 0.05}, "notes_on_the_results": {"notes": ["Band gap in TASK, by VASP, on the structure that r²SCAN gave: 4.16 eV, indirect, from the zone-boundary point k = (0.5, 0, 0) to Γ. The least direct gap is 4.20 eV, at the zone-boundary point k = (0.5, 0, 0). Here k is in the reciprocal axes of the conventional cell.", "Band gap in r²SCAN itself, by our DFT code in the ground state: 3.76 eV, indirect, from the zone-boundary point k = (0.5, 0, 0) to Γ."]}, "run_times": {"this_calculation": ["VASP, TASK ground state and band-edge search (42 atoms, 20 k-points): 26 min on 16 vCPUs (Intel Xeon)."]}}